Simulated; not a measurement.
{"formula": "Zr6IrZn5", "space_group": "Cmmm", "property": "relaxed structure and formation energy", "method": {"name": "r²SCAN", "program": "dft", "known_error": "On alloys and other crystals with few anions or none in our tests, it missed measured formation enthalpies by 0.05 eV per atom and volumes by 1.5% on average. Its competing phases and elements may have used any of our builds. Put on one zero, their energies agreed within 0.13 meV per atom in nine of ten, but about one magnetic run in fifty ended in another state."}, "notes": ["A learned potential took the relaxation's first steps, and DFT finished it. No distortion of lower symmetry was looked for, except any that an order of spins or orbitals brings, so the crystal may be unstable against one.", "The values with spin–orbit coupling rest on a further run, with no atom moved. All the others leave it out.", "The hull is built from a list of measured and predicted phases of these elements, in the same method. Most of those were relaxed by a learned potential and then loosely by DFT, which in a few left the potential's cell as it was.", "In our tests the cohesive energies of 22 transition metals missed by 0.4 eV per atom on average, and a compound carries its elements' errors in proportion.", "The states at the Fermi level are averaged over about 0.1 eV.", "A label such as Zr1 counts that element's sites, in the structure's order.", "The formation energy is relative to ω-Zr (lower in r²SCAN than its usual form), fcc Ir and hcp Zn.", "Our list of phases has no other structure of this formula, so none was compared."], "structure": {"cell": {"a": 4.68, "b": 14.109, "c": 6.625}, "sites": [["Zr", "4k", 0, 0, 0.249], ["Zr", "8n", 0, 0.335, 0.2488], ["Ir", "2b", 0.5, 0, 0], ["Zn", "2c", 0.5, 0, 0.5], ["Zn", "4i", 0, 0.1691, 0], ["Zn", "4j", 0, 0.1699, 0.5]], "relaxed_in": "r²SCAN", "before_relaxation": {"source": "a calculated one from the Alexandria database", "space_group": "Cmmm", "cell": {"a": 4.709, "b": 14.191, "c": 6.665}, "sites": [["Zr", "4k", 0, 0, 0.2484], ["Zr", "8n", 0, 0.3353, 0.2485], ["Ir", "2b", 0.5, 0, 0], ["Zn", "2c", 0.5, 0, 0.5], ["Zn", "4i", 0, 0.1693, 0], ["Zn", "4j", 0, 0.1699, 0.5]]}}, "values": {"formation_energy_eV_per_atom": -0.407, "energy_above_hull_meV_per_atom": 38, "cohesive_energy_eV_per_atom": 4.46, "band_gap_eV": 0.0, "states_at_fermi_level_per_eV_per_atom": 0.46, "unenhanced_sommerfeld_coefficient_mJ_per_K2_per_mol_of_atoms": 1.08, "density_g_per_cm3": 8.1, "volume_Å3_per_atom": 18.23, "magnetic_order": "none", "formation_energy_with_spin_orbit_eV_per_atom": -0.409, "band_gap_with_spin_orbit_eV": 0.0, "states_at_fermi_level_with_spin_orbit_per_eV_per_atom": 0.44, "dimensions_of_bonding": 3, "is_polar": false, "nearest_neighbours_Å": {"Zr–Ir": 2.85, "Zr–Zn": 2.86}, "neighbours": {"Zr1": "2 Ir at 2.86 Å, 6 Zn (2 at 2.87, 2 at 2.90 and 2 at 2.92 Å) and 6 Zr (5 at 3.30 and 1 at 3.33 Å)", "Zr2": "1 Ir at 2.85 Å, 7 Zn (5 at 2.86 and 2 at 2.87 Å) and 6 Zr (3 at 3.30, 1 at 3.33 and 2 at 3.35 Å)", "Ir": "8 Zr (4 at 2.85 and 4 at 2.86 Å) and 6 Zn (2 at 3.31 and 4 at 3.34 Å)", "Zn1": "8 Zr (4 at 2.86 and 4 at 2.87 Å) and 2 Ir at 3.31 Å", "Zn2": "8 Zr (6 at 2.86 and 2 at 2.90 Å), 4 Zn (2 at 3.27 and 2 at 3.31 Å) and 2 Ir at 3.34 Å", "Zn3": "8 Zr (2 at 2.86, 4 at 2.87 and 2 at 2.92 Å) and 6 Zn (2 at 3.25, 2 at 3.31 and 2 at 3.35 Å)"}, "lowest_mixture_of_other_formulas": [{"formula": "ZrZn", "space_group": "Pm-3m", "share_of_atoms": 0.667, "formation_energy_eV_per_atom": -0.322, "structure_is_from": "the Materials Project"}, {"formula": "Zr2IrZn", "space_group": "P2_1/m", "share_of_atoms": 0.333, "formation_energy_eV_per_atom": -0.693, "structure_is_from": "Alexandria"}], "energy_above_that_mixture_meV_per_atom": 38}, "notes_on_the_results": {"notes": ["No lower state came from starting with parallel spins."]}, "run_times": {"relaxation_and_ground_state": ["The learned potential PET-MAD, first guess at the structure, which DFT may not use (12 atoms): 13 s on 4 vCPUs (AMD EPYC).", "r²SCAN single point, 4 runs (12 atoms): from 13 s (144 k-points, light settings) to 27 s (144 k-points, spin-polarised, light settings) on 4 vCPUs, summing to 79 s.", "r²SCAN single point (12 atoms, 432 k-points): 14 s on 16 vCPUs (AMD EPYC).", "r²SCAN relaxation (12 atoms, 200 k-points, 5 steps): 11 s on 16 vCPUs (AMD EPYC).", "r²SCAN single point with band energies (12 atoms, 192 k-points, bands at 188 k-points): 12 s on 16 vCPUs (AMD EPYC).", "r²SCAN single point with density of states (12 atoms, 72 k-points, 576-point k-mesh for the density of states): 9 s on 16 vCPUs (AMD EPYC).", "r²SCAN+SOC single point with density of states (12 atoms, 72 k-points, 576-point k-mesh for the density of states): 42 s on 16 vCPUs (AMD EPYC).", "Together these used 30 vCPU-minutes."]}}